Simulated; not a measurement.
{"formula": "C36H28N2NiO2", "space_group": "P-1", "property": "band gap", "method": {"name": "HSE06, without phonons or spin–orbit coupling, but for the values that name the coupling", "program": "dft", "known_error": ""}, "notes": ["If this gap lies between the filled and the empty d levels of Ni, HSE06 may overstate it, since in pyrite it sets such levels over 1 eV farther apart than GW does (Zhang and Jiang, 2021, Front. Chem. 9, 747972).", "Coordinates of k are in the reciprocal axes of the conventional cell."], "values": {"band_gap_eV": 2.66, "gap_type": "indirect, but nearly direct", "valence_top_at": "zone-boundary point k = (0.5, −0.5, 0)", "conduction_bottom_at": "zone-boundary point k = (0, 0.5, 0)", "least_direct_gap_eV": 2.68, "least_direct_gap_at": "zone-boundary point k = (0, 0.5, 0)", "band_gap_with_spin_orbit_eV": 2.66}, "structure": {"cell": {"a": 7.202, "b": 9.353, "c": 10.409, "alpha": 102.29, "beta": 95.08, "gamma": 106.05}, "sites": [["N", "2i", 0.1386, 0.9413, 0.8645], ["H", "2i", 0.031, 0.3436, 0.1184], ["H", "2i", 0.0568, 0.6209, 0.5741], ["H", "2i", 0.1226, 0.4487, 0.8651], ["H", "2i", 0.2371, 0.3662, 0.3239], ["H", "2i", 0.2619, 0.6729, 0.4073], ["H", "2i", 0.2565, 0.9647, 0.6968], ["H", "2i", 0.3345, 0.7803, 0.2125], ["H", "2i", 0.3261, 0.231, 0.1456], ["H", "2i", 0.3763, 0.1037, 0.5868], ["H", "2i", 0.3484, 0.4945, 0.1096], ["H", "2i", 0.4483, 0.2236, 0.4038], ["H", "2i", 0.4199, 0.3696, 0.8751], ["H", "2i", 0.4802, 0.0277, 0.1346], ["H", "2i", 0.505, 0.4197, 0.7325], ["Ni", "1a", 0, 0, 0], ["C", "2i", -0.0058, 0.2527, 0.5687], ["C", "2i", 0.0396, 0.3205, 0.4623], ["C", "2i", 0.0685, 0.1065, 0.7274], ["C", "2i", 0.0908, 0.8714, 0.2093], ["C", "2i", 0.1155, 0.1719, 0.6165], ["C", "2i", 0.1227, 0.6791, 0.8727], ["C", "2i", 0.1633, 1.004, 0.7637], ["C", "2i", 0.1708, 0.7346, 0.3692], ["C", "2i", 0.2122, 0.7935, 0.2625], ["C", "2i", 0.2024, 0.3124, 0.4048], ["C", "2i", 0.2102, 0.5634, 0.8643], ["C", "2i", 0.2318, 0.8258, 0.8678], ["C", "2i", 0.2788, 0.1629, 0.5534], ["C", "2i", 0.3216, 0.232, 0.4505], ["C", "2i", 0.4086, 0.5916, 0.8539], ["C", "2i", 0.4308, 0.857, 0.8622], ["C", "2i", 0.4824, 0.2591, 0.1435], ["C", "2i", 0.4986, 0.5348, 0.1621], ["O", "2i", 0.1376, 0.9205, 0.1059]], "relaxed_in": "r²SCAN+rVV10", "starting_structure": "a measured one from the Crystallography Open Database"}, "ground_state": {"method": "r²SCAN+rVV10", "program": "dft", "energy_above_hull_meV_per_atom": 166, "band_gap_eV": 1.72, "magnetic_order": "none"}, "notes_on_the_results": {"notes": ["Spin–orbit coupling doesn't change the gap in r²SCAN on this structure, and so is taken not to change HSE06's.", "The remaining notes are on the crystal's structure and ground state.", "Its volume ends 7% smaller and its cell's b ends 6% shorter than in the measured structure from which it began. The calculation leaves out thermal and zero-point expansion."]}, "run_times": {"this_property": ["HSE06 single point with band energies (69 atoms, 16 k-points, bands at 4 k-points): 43 s on 32 vCPUs (Intel Xeon).", "r²SCAN single point, 2 runs (69 atoms): 11 s (16 k-points) and 35 s (60 k-points) on 16 vCPUs (Intel Xeon).", "r²SCAN single point with band energies, 2 runs (69 atoms, 16 k-points): 18 s (bands at 14 k-points) and 66 s (bands at 80 k-points) on 16 vCPUs (Intel Xeon).", "r²SCAN+SOC single point with band energies (69 atoms, 16 k-points, with a search for the band edges over many further k-points): 54 s on 16 vCPUs (Intel Xeon).", "Together these used 72 vCPU-minutes.", "Of these, the runs added for a study of the band edges with spin–orbit coupling (methods run: r²SCAN, r²SCAN+SOC) used 49 vCPU-minutes.", "A calculation may also rest on runs that weren't added for it."]}}